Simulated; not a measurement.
{"title": "B₂H₆(g) → BH₃* + BH₃(g), at the two atoms of one dimer (bare Si and bare Si) on otherwise H-covered Si₀.₂₅Ge₀.₇₅(001)-2×1, strained to the lattice of Si (−3.0%)", "sort": "dissociative adsorption", "process": "epitaxy on Si₀.₂₅Ge₀.₇₅ from the vapour, or its doping, pretreatment or contamination", "equation": "B₂H₆(g) → BH₃* + BH₃(g)", "surface": "H-covered Si₀.₂₅Ge₀.₇₅(001)-2×1, strained to the lattice of Si (−3.0%): rows of dimers, eight to a cell. Each dangling bond bears H, except at the reacting site. The site is the two atoms of one dimer (Si and Si), which are bare. What it costs to uncover a site isn't counted. In the equation, * marks a group on the surface.", "molecules": ["diborane"], "series": [{"series": "dissociative adsorption, as the crystal changes (reaction: B₂H₆(g) → BH₃* + BH₃(g); face: (001)-2×1; cover of the other sites: H; strain: that of growth on Si; at the two atoms of one dimer (bare Si and bare Si))", "what_changes": "the crystal", "here": "Si₀.₂₅Ge₀.₇₅"}, {"series": "dissociative adsorption, as the strain changes (reaction: B₂H₆(g) → BH₃* + BH₃(g); crystal: Si₀.₂₅Ge₀.₇₅; face: (001)-2×1; cover of the other sites: H; at the two atoms of one dimer (bare Si and bare Si))", "what_changes": "the strain", "here": "that of growth on Si"}, {"series": "dissociative adsorption, as the reaction changes (crystal: Si₀.₂₅Ge₀.₇₅; face: (001)-2×1; cover of the other sites: H; strain: that of growth on Si; at the two atoms of one dimer (bare Si and bare Si))", "what_changes": "the reaction", "here": "B₂H₆(g) → BH₃* + BH₃(g)"}], "method": {"slab": "The slab has 7 atomic layers, and was built, before its strain, at the weighted mean of the r²SCAN+rVV10 lattice constants of Si and Ge. Its atoms are in one fixed random arrangement, apart from the site's, and other arrangements would give other values. Its lowest two layers are held, as is the underside's ending of H. The top's reconstruction and cover were chosen, and weren't tested against others. For this record DFT relaxed all but the 64 held atoms of the slab's 158 (Ge₈₃Si₂₉H₄₆), in a periodic cell of 15.37 by 15.37 Å at 90° (2.36 nm²) that is 27.5 Å high.", "dft": "Plane-wave PAW DFT in our DFT code, with a cutoff of 510 eV (around which the plane waves fade out), the single k-point (0.25, 0.25), Gaussian smearing of 0.02 eV and a dipole correction. Each gas is one molecule in a box, at the same cutoff. Structures were converged on r²SCAN+rVV10's own forces, to 0.03 eV/Å unless a doubt says otherwise, by our optimiser, in which a learned potential only chooses the next point. Each energy is then a single point with a search for lower electronic states, magnetic ones included. The values in HSE06-D3(BJ), rev-vdW-DF2, RPBE and ωB97M-V are such single points on r²SCAN+rVV10's structures, and not those methods' own minima or saddles. RPBE has no dispersion term, so can put a state that dispersion binds, as it does a large adsorbed molecule, far too high.", "search": "Paths were searched with the potential PET-MAD (PET-MAD-S 1.6, learned from r²SCAN without spin), with D3(BJ) added. From 2 choices of reacting atoms it relaxed 313 poses with the bonds half made, tried to climb from 38 of them to saddles, and drove the bonds from 30 other starts, and found 10 paths, repeats included. 3 of the lowest paths were then tried in DFT. A path, or another reaction altogether, may exist.", "zero_point_terms": "They are harmonic, from the vibrations of 12 atoms at and around the reacting bonds, with all the others held. Each is for r²SCAN+rVV10's own states, and needn't suit a method whose value is between others.", "warnings": "The optimiser's points go through the program's interface for dynamics, which can warn of a trajectory's energy whenever the search jumps to an unrelated structure. A real change of electronic state at a given structure shows against its single point, and is then listed as a doubt."}, "known_errors": ["This sort of step missed our check against measurements. Against 3 measured activation energies of hydrides' and HCl's sticking on Si(001) and Ge(001), with zero-point terms added and the lowest of our mechanisms for each, r²SCAN+rVV10 was off by 0.33 eV on average (98% of their mean size), and too low in each. On the same structures the error was 0.26 eV (77%) in HSE06-D3(BJ), 0.21 eV (62%) in rev-vdW-DF2, 0.19 eV (57%) in RPBE. An apparent activation energy of sticking is only a rough measure of the saddle's energy from the gas.", "In 94 random steps of this kind, a second search with two to four times the tries found a path more than 0.1 eV lower, or one with no barrier, in 6, where barriers averaged 1.0 eV. Six slower ones hadn't ended, and neither search can find a mechanism that wasn't among its routes.", "On our structures, mostly of non-metals, VASP's single points repeated 133 of r²SCAN+rVV10's barriers to 0.008 eV on average (1% of their mean size), and 159 reaction energies to 0.012 eV (1%). A finer k-mesh moved such values by under 0.01 eV on average (under 1%), and by 0.17 eV at most.", "Energies are electronic ones, extrapolated to no smearing, with no zero-point, thermal or entropy terms and no spin–orbit coupling. They hold for this slab and coverage, and the slab's size wasn't varied for this case."], "reacting_bonds": {"where_the_product's_search_began": "one BH₃ stays on a surface Si atom", "bonds_to_form": ["B159–Si11"], "bonds_to_break": ["B159–B160", "B159–H161", "B160–H162"]}, "outcome": "No path for this step was found, so the barrier is unknown. One search ended thus: “What was to leave only moved into another bond.” The product is the lowest that a separate search with the potential found, relaxed by DFT.", "values": [{"quantity": "barrier", "definition": "No path was found.", "eV": null}, {"quantity": "adsorption energy", "definition": "The energy of the adsorbed complex less that of the reactants apart. It's negative where the gas binds, before it reacts. Only places near the reacting sites were searched.", "eV": {"r²SCAN+rVV10": -0.29, "HSE06-D3(BJ)": -0.39, "rev-vdW-DF2": -0.27, "RPBE": 0.24}, "agreement": "The slab's 3 methods with dispersion agree on the sign, and span 0.12 eV, or 41% of r²SCAN+rVV10's value. RPBE, without dispersion, has the opposite sign to r²SCAN+rVV10.", "zero_point_term_to_add_eV": {"r²SCAN+rVV10": 0.03}}, {"quantity": "reaction energy", "definition": "The energy of the products apart less that of the reactants apart. It's negative where the step releases energy.", "eV": {"r²SCAN+rVV10": -0.07, "HSE06-D3(BJ)": -0.01, "rev-vdW-DF2": 0.12, "RPBE": 0.31}, "agreement": "The slab's 3 methods with dispersion disagree on the sign, and span 0.19 eV. RPBE, without dispersion, has the opposite sign to r²SCAN+rVV10.", "zero_point_term_to_add_eV": {"r²SCAN+rVV10": -0.19}}], "notes": ["HSE06-D3(BJ)'s values are less sure, since the program warned of the surface before the step and the adsorbed complex (dispersion reference change)."], "states": {"about": "All of these are r²SCAN+rVV10's, unless a key names another method. An atom's number is its place in the cell, and a bonded neighbour is any atom within about 1.3 times the sum of the covalent radii, which at a saddle can be a mere contact. Energies count from the surface before the step, with any arriving gas far away. Stiff vibrations are the harmonic ones above 1300 cm⁻¹, of the atoms around the reacting bonds alone. Bader's charges are left out where their basins were doubtful, and on a slab with covalent bonds between like atoms, where their signs can mislead. Löwdin's are on another scale, and are too positive by the electrons that their orbitals miss, as their mean shows. A slab's gap and edges are those of the whole thin slab at its k-points, surface states and underside included, so they aren't the material's own. Those points omit Γ, so they can overstate even the slab's gap, and serve only to compare states. Where a molecule has no bound empty level, its LUMO is a state of its box. The dipole is the whole cell's, and is positive where its positive end is on top.", "in_order": [{"state": "the surface before the step", "is": "a minimum", "bonded_neighbours_Å": {"Si11": "Si12 2.32, Ge23 2.35, Ge27 2.36"}, "loewdin_charges_e": {"Si11": 0.28, "mean of all atoms": 0.03}, "gap_eV": {"r²SCAN+rVV10": 1.16, "HSE06-D3(BJ)": 1.55}, "band_edges_from_the_vacuum_eV": {"r²SCAN+rVV10": {"highest_filled": -4.99, "lowest_empty": -3.83}, "HSE06-D3(BJ)": {"highest_filled": -5.17, "lowest_empty": -3.62}}, "dipole_e_Å": 0.17}, {"state": "the arriving gas", "is": "a molecule of B₂H₆", "lengths_Å": {"B159–B160": 1.75, "B159–H161": 1.31, "B160–H162": 1.31}, "stiff_vibrations_per_cm": [1711, 1884, 2027, 2189, 2600, 2614, 2691, 2706], "bonded_neighbours_Å": {"B159": "H163 1.19, H164 1.19, H162 1.31, H161 1.31, B160 1.75", "B160": "H166 1.19, H165 1.19, H161 1.31, H162 1.31, B159 1.75", "H161": "B160 1.31, B159 1.31", "H162": "B159 1.31, B160 1.31"}, "loewdin_charges_e": {"B159": -0.15, "B160": -0.15, "H161": 0.21, "H162": 0.21, "mean of all atoms": 0.05}, "homo_lumo_gap_eV": {"r²SCAN+rVV10": 6.54, "HSE06-D3(BJ)": 7.48}}, {"state": "the adsorbed complex", "is": "a minimum off the path, the lowest that was found with the gas whole, which may lie at another site", "energy_eV": -0.29, "lengths_Å": {"B159–B160": 1.74, "B159–H161": 1.31, "B160–H162": 1.33, "H164–Si11": 1.95, "B159–Si11": 2.75}, "stiff_vibrations_per_cm": [1650, 1823, 2042, 2162, 2298, 2620, 2689, 2720], "bonded_neighbours_Å": {"Si11": "Si12 2.36, Ge23 2.37, Ge27 2.38", "B159": "H163 1.18, H164 1.23, H162 1.30, H161 1.31, B160 1.74", "B160": "H166 1.19, H165 1.19, H161 1.32, H162 1.33, B159 1.74", "H161": "B159 1.31, B160 1.32", "H162": "B159 1.30, B160 1.33", "H164": "B159 1.23"}, "loewdin_charges_e": {"Si11": 0.33, "B159": -0.14, "B160": -0.15, "H161": 0.23, "H162": 0.21, "H164": 0.06, "mean of all atoms": 0.03}, "gap_eV": {"r²SCAN+rVV10": 1.49, "HSE06-D3(BJ)": 1.91}, "dipole_e_Å": 0.36}, {"state": "the surface after the step", "is": "a minimum", "lengths_Å": {"B159–Si11": 2.26}, "stiff_vibrations_per_cm": [1730, 2518, 2610], "bonded_neighbours_Å": {"Si11": "H162 1.60, B159 2.26, Si12 2.35, Ge23 2.35, Ge27 2.36", "B159": "H164 1.20, H163 1.20, H162 1.43, Si12 2.03, Si11 2.26", "H162": "B159 1.43, Si11 1.60"}, "loewdin_charges_e": {"Si11": 0.35, "B159": -0.49, "H162": 0.09, "mean of all atoms": 0.03}, "gap_eV": {"r²SCAN+rVV10": 1.82, "HSE06-D3(BJ)": 2.23}, "band_edges_from_the_vacuum_eV": {"r²SCAN+rVV10": {"highest_filled": -5.07, "lowest_empty": -3.25}, "HSE06-D3(BJ)": {"highest_filled": -5.27, "lowest_empty": -3.03}}, "dipole_e_Å": 0.13, "other_bonds_since_the_reactants": "Si11–H162 and Si12–B159 formed"}, {"state": "the leaving gas", "is": "a molecule of BH₃", "stiff_vibrations_per_cm": [2560, 2692, 2693], "bonded_neighbours_Å": {"B160": "H166 1.19, H165 1.19, H161 1.19", "H161": "B160 1.19"}, "loewdin_charges_e": {"B160": 0.02, "H161": 0.06, "mean of all atoms": 0.05}, "homo_lumo_gap_eV": {"r²SCAN+rVV10": 6.27, "HSE06-D3(BJ)": 7.17}}]}, "structures": {"about": "Positions in Å of the reacting groups and the atoms that hold them, with the vacuum along +z. The slab is periodic in its plane, so two bonded atoms may be printed a cell apart. The minima and saddles are r²SCAN+rVV10's.", "the surface before the step": "Si11 8.82 7.71 15.03; Si12 11.02 7.73 15.75; Ge23 7.78 5.74 14.28; Ge27 7.81 9.66 14.17", "the surface after the step": "Si11 8.59 7.72 15.22; Si12 10.93 7.72 15.48; Ge23 7.80 5.73 14.25; Ge27 7.82 9.69 14.16; B159 9.76 7.77 17.15; H162 8.37 7.77 16.81; H163 9.75 8.83 17.72; H164 9.74 6.75 17.78"}, "run_times": ["relaxations with the learned potential PET-MAD and D3(BJ) (158 atoms): 40 s on 8 vCPUs (AMD EPYC).", "r²SCAN+rVV10 relaxation in our DFT code, with the learned potential PET-MAD choosing the steps, 14 runs (158 to 166 atoms): 116 to 818 s each on 16 vCPUs (AMD EPYC, Intel Xeon).", "r²SCAN+rVV10 single point in our DFT code, with a search for lower electronic states, 14 runs (158 to 166 atoms): 170 to 869 s each on 16 vCPUs (AMD EPYC, AMD EPYC 9755, Intel Xeon).", "search for the step's paths with the learned potential PET-MAD and D3(BJ), 2 runs (166 atoms): 7,291 to 8,375 s each on 16 vCPUs (AMD EPYC).", "r²SCAN+rVV10 relaxation of a molecule in our DFT code, with the learned potential PET-MAD choosing the steps, 2 runs (4 to 8 atoms): 18 to 32 s each on 8 vCPUs (AMD EPYC, Intel Xeon).", "r²SCAN+rVV10 single point of a molecule in our DFT code, with a search for lower electronic states, 2 runs (4 to 8 atoms): 19 to 33 s each on 8 vCPUs (AMD EPYC, Intel Xeon).", "r²SCAN+rVV10 search for saddles and their ends in our DFT code, with the learned potential PET-MAD choosing the steps, 2 runs (166 atoms): 9,547 to 18,886 s each on 16 vCPUs (AMD EPYC, Intel Xeon).", "search for the lowest product with the learned potential PET-MAD and D3(BJ) (166 atoms): 281 s on 16 vCPUs (AMD EPYC).", "rev-vdW-DF2 single point of a molecule in our DFT code, with a search for lower electronic states, 2 runs (4 to 8 atoms): 9 to 14 s each on 8 vCPUs (AMD EPYC, AMD EPYC 9755).", "RPBE single point of a molecule in our DFT code, with a search for lower electronic states, 2 runs (4 to 8 atoms): 6 to 7 s each on 8 vCPUs (AMD EPYC, AMD EPYC 9755).", "HSE06-D3(BJ) single point of a molecule in our DFT code, with a search for lower electronic states, 2 runs (4 to 8 atoms): 13 to 76 s each on 8 vCPUs (AMD EPYC, Intel Xeon).", "rev-vdW-DF2 single point in our DFT code, with a search for lower electronic states, 4 runs (158 to 166 atoms): 175 to 361 s each on 16 vCPUs (AMD EPYC, Intel Xeon, Intel Xeon 6975P-C).", "RPBE single point in our DFT code, with a search for lower electronic states, 4 runs (158 to 166 atoms): 170 to 1,005 s each on 16 vCPUs (AMD EPYC, AMD EPYC 9755, Intel Xeon).", "a run of our DFT code that needed more memory (158 atoms): 655 s on 16 vCPUs (Intel Xeon).", "HSE06-D3(BJ) single point in our DFT code, with a search for lower electronic states, 4 runs (158 to 166 atoms): 33 to 42 s each on one H100.", "r²SCAN+rVV10 force constants by finite differences in our DFT code, 4 runs (158 to 166 atoms): 1,503 to 5,056 s each on 16 vCPUs (AMD EPYC, AMD EPYC 9755, Intel Xeon).", "r²SCAN+rVV10 force constants by finite differences in our DFT code, 2 runs (4 to 8 atoms): 73 to 83 s each on 8 vCPUs (AMD EPYC, AMD EPYC 9755).", "ωB97M-V single point in our DFT code, with a search for lower electronic states, 2 runs (166 atoms): 114 to 122 s each on one H100."]}